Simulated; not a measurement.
{"series": "Short-range repulsion between Kr and another atom", "what_changes": "the other atom's element", "about": "These values are gathered from the members' own records, and the series may have further members that aren't given here. A pair of members is compared in the methods that have both. The methods disagree on it if two put it in opposite orders, each by more than any stated margin, and it's otherwise too close to tell if one is within that margin. Signs are counted likewise. A percentage is null where the mean size is within the margin. Agreement between methods doesn't show that they're right.", "quantities": [{"quantity": "the closest approach at 10 eV, in Å", "methods_and_checks": [{"for": ["H", "He", "Li", "Be", "B", "C", "N", "O", "F", "Ne", "Na", "Mg", "Al", "Si", "P", "S", "Cl", "Ar", "K", "Ca", "Sc", "Ti", "V", "Cr", "Mn", "Fe", "Co", "Ni", "Cu", "Zn", "Ga", "Ge", "As", "Se", "Br", "Kr", "Rb", "Sr", "Zr", "Nb", "Mo", "Ru", "Rh", "Pd", "Ag", "Cd", "In", "Sn", "Sb", "Te", "I", "Xe", "Cs", "Ba", "La", "Lu", "Hf", "Ta", "W", "Re", "Os", "Ir", "Pt", "Au", "Hg", "Tl", "Pb", "Bi"], "about": "All-electron calculations in PySCF, spin-unrestricted, with scalar relativity (spin-free X2C), Gaussian nuclei, density fitting and no spin–orbit coupling. The basis is Dyall's uncontracted all-electron triple-zeta one, to which we added even-tempered diffuse functions, and d and f functions in its gaps. It has no counterpoise correction. Of the functionals, r²SCAN is the main one, and only ωB97M-V has a term for dispersion. At each distance r²SCAN searched the spins and the numbers of filled σ, π, δ and φ orbitals, in the like double-zeta basis, with real orbitals and the symmetry C2v. It moved one electron at a time, tried the neighbouring distances' configurations and orbitals, and tried opposite spins on the two atoms. The other methods ranked up to twelve of its configurations within 2 eV of its lowest, in that basis. Its own lowest few and each of theirs were then run in the triple-zeta basis, where each method gives its lowest. They all start from r²SCAN's orbitals, so they can miss a state that it puts higher or lacks, as where Hartree–Fock would part the two spins further, or slide into another of the same symmetry. No solution's stability was tested, so one may be a saddle point, and too high. For each free atom, up to eight within 2 eV were run in every method. A d-block atom was also run from every high-spin filling of its s and d orbitals, and of their hybrids. Under about 100 eV, Hartree–Fock then made a like search of its own for the pair, and gives the lower of its two results. MP2 and CCSD(T) weren't run on that search's states. The turning point of a head-on collision with that energy in the centre-of-mass frame, by interpolating each method's energies. MP2 and CCSD(T) freeze the inner shells of heavy pairs. Hartree–Fock has no correlation, so it's also tallied apart. Pairs of noble gases missed our check against 26 curves of 14 pairs, which were fitted to the scattering of fast beams between 1954 and 1974, and mostly come from one review (Leonas, Sov. Phys. Usp. 15, 266 (1973)). At the middles of those curves, from 0.4 to 78 eV, r²SCAN's closest approach is off by a mean 5.4% (the mark was 5%, the signed mean is +3.7% and the worst 13%), CCSD(T)'s by 5.4% and the ZBL formula's by 9.7%. In its changes between pairs, of a mean 0.61 Å, r²SCAN is off by 21% (the mark was a third), with the right sign in 219 of the 222 over 0.1 Å. Other pairs are unchecked."}, {"for": ["Tc"], "about": "All-electron calculations in PySCF, spin-unrestricted, with scalar relativity (spin-free X2C), Gaussian nuclei, density fitting and no spin–orbit coupling. The basis is Dyall's uncontracted all-electron triple-zeta one, to which we added even-tempered diffuse functions, and d and f functions in its gaps. It has no counterpoise correction. Of the functionals, r²SCAN is the main one, and only ωB97M-V has a term for dispersion. At each distance r²SCAN searched the spins and the numbers of filled σ, π, δ and φ orbitals, in the like double-zeta basis, with real orbitals and the symmetry C2v. It moved one electron at a time, tried the neighbouring distances' configurations and orbitals, and tried opposite spins on the two atoms. The other methods ranked up to twelve of its configurations within 2 eV of its lowest, in that basis. Its own lowest few and each of theirs were then run in the triple-zeta basis, where each method gives its lowest. They all start from r²SCAN's orbitals, so they can miss a state that it puts higher or lacks, as where Hartree–Fock would part the two spins further, or slide into another of the same symmetry. No solution's stability was tested, so one may be a saddle point, and too high. For each free atom, up to eight within 2 eV were run in every method. A d-block atom was also run from every high-spin filling of its s and d orbitals, and of their hybrids. Under about 100 eV, Hartree–Fock then made a like search of its own for the pair, and gives the lower of its two results. MP2 and CCSD(T) weren't run on that search's states. Since r²SCAN doesn't keep Tc's d⁵s², every method, with MP2 and CCSD(T), was also run under about 15 eV from the free atoms' Hartree–Fock orbitals, with Tc in that state and any spins opposed, and gives its lowest result. The turning point of a head-on collision with that energy in the centre-of-mass frame, by interpolating each method's energies. MP2 and CCSD(T) freeze the inner shells of heavy pairs. Hartree–Fock has no correlation, so it's also tallied apart. Pairs of noble gases missed our check against 26 curves of 14 pairs, which were fitted to the scattering of fast beams between 1954 and 1974, and mostly come from one review (Leonas, Sov. Phys. Usp. 15, 266 (1973)). At the middles of those curves, from 0.4 to 78 eV, r²SCAN's closest approach is off by a mean 5.4% (the mark was 5%, the signed mean is +3.7% and the worst 13%), CCSD(T)'s by 5.4% and the ZBL formula's by 9.7%. In its changes between pairs, of a mean 0.61 Å, r²SCAN is off by 21% (the mark was a third), with the right sign in 219 of the 222 over 0.1 Å. Other pairs are unchecked."}], "members": [{"member": "H", "r²SCAN": 0.991, "LDA": 0.976, "PBE0": 0.99, "ωB97M-V": 0.992, "Hartree–Fock": 1.006, "MP2": 0.989, "CCSD(T)": 0.987}, {"member": "He", "r²SCAN": 1.307, "LDA": 1.283, "PBE0": 1.302, "ωB97M-V": 1.306, "Hartree–Fock": 1.327, "MP2": 1.308, "CCSD(T)": 1.309}, {"member": "Li", "r²SCAN": 1.344, "LDA": 1.323, "PBE0": 1.341, "ωB97M-V": 1.343, "Hartree–Fock": 1.36, "MP2": 1.342, "CCSD(T)": 1.342}, {"member": "Be", "r²SCAN": 1.374, "LDA": 1.349, "PBE0": 1.372, "ωB97M-V": 1.375, "Hartree–Fock": 1.398, "MP2": 1.371, "CCSD(T)": 1.376}, {"member": "B", "r²SCAN": 1.355, "LDA": 1.329, "PBE0": 1.354, "ωB97M-V": 1.359, "Hartree–Fock": 1.386, "MP2": 1.358, "CCSD(T)": 1.364}, {"member": "C", "r²SCAN": 1.315, "LDA": 1.29, "PBE0": 1.313, "ωB97M-V": 1.321, "Hartree–Fock": 1.358, "MP2": 1.32, "CCSD(T)": 1.326}, {"member": "N", "r²SCAN": 1.322, "LDA": 1.289, "PBE0": 1.317, "ωB97M-V": 1.324, "Hartree–Fock": 1.397, "MP2": 1.328, "CCSD(T)": 1.332}, {"member": "O", "r²SCAN": 1.261, "LDA": 1.232, "PBE0": 1.259, "ωB97M-V": 1.262, "Hartree–Fock": 1.312, "MP2": 1.258, "CCSD(T)": 1.265}, {"member": "F", "r²SCAN": 1.346, "LDA": 1.313, "PBE0": 1.344, "ωB97M-V": 1.349, "Hartree–Fock": 1.39, "MP2": 1.346, "CCSD(T)": 1.352}, {"member": "Ne", "r²SCAN": 1.568, "LDA": 1.541, "PBE0": 1.564, "ωB97M-V": 1.567, "Hartree–Fock": 1.589, "MP2": 1.569, "CCSD(T)": 1.571}, {"member": "Na", "r²SCAN": 1.602, "LDA": 1.58, "PBE0": 1.6, "ωB97M-V": 1.603, "Hartree–Fock": 1.621, "MP2": 1.601, "CCSD(T)": 1.602}, {"member": "Mg", "r²SCAN": 1.635, "LDA": 1.613, "PBE0": 1.634, "ωB97M-V": 1.638, "Hartree–Fock": 1.657, "MP2": 1.631, "CCSD(T)": 1.634}, {"member": "Al", "r²SCAN": 1.635, "LDA": 1.613, "PBE0": 1.635, "ωB97M-V": 1.64, "Hartree–Fock": 1.664, "MP2": 1.636, "CCSD(T)": 1.639}, {"member": "Si", "r²SCAN": 1.61, "LDA": 1.589, "PBE0": 1.61, "ωB97M-V": 1.617, "Hartree–Fock": 1.645, "MP2": 1.622, "CCSD(T)": 1.626}, {"member": "P", "r²SCAN": 1.619, "LDA": 1.588, "PBE0": 1.616, "ωB97M-V": 1.618, "Hartree–Fock": 1.673, "MP2": 1.633, "CCSD(T)": 1.635}, {"member": "S", "r²SCAN": 1.571, "LDA": 1.543, "PBE0": 1.568, "ωB97M-V": 1.572, "Hartree–Fock": 1.621, "MP2": 1.574, "CCSD(T)": 1.581}, {"member": "Cl", "r²SCAN": 1.668, "LDA": 1.636, "PBE0": 1.666, "ωB97M-V": 1.677, "Hartree–Fock": 1.723, "MP2": 1.676, "CCSD(T)": 1.684}, {"member": "Ar", "r²SCAN": 1.844, "LDA": 1.81, "PBE0": 1.839, "ωB97M-V": 1.848, "Hartree–Fock": 1.885, "MP2": 1.847, "CCSD(T)": 1.853}, {"member": "K", "r²SCAN": 1.821, "LDA": 1.788, "PBE0": 1.819, "ωB97M-V": 1.828, "Hartree–Fock": 1.866, "MP2": 1.827, "CCSD(T)": 1.832}, {"member": "Ca", "r²SCAN": 1.77, "LDA": 1.736, "PBE0": 1.773, "ωB97M-V": 1.782, "Hartree–Fock": 1.833, "MP2": 1.784, "CCSD(T)": 1.792}, {"member": "Sc", "r²SCAN": 1.714, "LDA": 1.676, "PBE0": 1.718, "ωB97M-V": 1.727, "Hartree–Fock": 1.785, "MP2": 1.73, "CCSD(T)": 1.735}, {"member": "Ti", "r²SCAN": 1.681, "LDA": 1.634, "PBE0": 1.678, "ωB97M-V": 1.688, "Hartree–Fock": 1.759, "MP2": 1.687, "CCSD(T)": 1.694}, {"member": "V", "r²SCAN": 1.645, "LDA": 1.609, "PBE0": 1.648, "ωB97M-V": 1.651, "Hartree–Fock": 1.725, "MP2": 1.641, "CCSD(T)": 1.656}, {"member": "Cr", "r²SCAN": 1.643, "LDA": 1.597, "PBE0": 1.642, "ωB97M-V": 1.635, "Hartree–Fock": 1.697, "MP2": 1.645, "CCSD(T)": 1.64}, {"member": "Mn", "r²SCAN": 1.634, "LDA": 1.584, "PBE0": 1.641, "ωB97M-V": 1.65, "Hartree–Fock": 1.723, "MP2": 1.642, "CCSD(T)": 1.656}, {"member": "Fe", "r²SCAN": 1.576, "LDA": 1.531, "PBE0": 1.589, "ωB97M-V": 1.595, "Hartree–Fock": 1.686, "MP2": 1.561, "CCSD(T)": 1.599}, {"member": "Co", "r²SCAN": 1.534, "LDA": 1.492, "PBE0": 1.544, "ωB97M-V": 1.55, "Hartree–Fock": 1.666, "MP2": 1.521, "CCSD(T)": 1.552}, {"member": "Ni", "r²SCAN": 1.498, "LDA": 1.459, "PBE0": 1.504, "ωB97M-V": 1.51, "Hartree–Fock": 1.631, "MP2": 1.455, "CCSD(T)": 1.503}, {"member": "Cu", "r²SCAN": 1.529, "LDA": 1.51, "PBE0": 1.537, "ωB97M-V": 1.541, "Hartree–Fock": 1.577, "MP2": 1.527, "CCSD(T)": 1.537}, {"member": "Zn", "r²SCAN": 1.636, "LDA": 1.613, "PBE0": 1.642, "ωB97M-V": 1.645, "Hartree–Fock": 1.676, "MP2": 1.636, "CCSD(T)": 1.644}, {"member": "Ga", "r²SCAN": 1.671, "LDA": 1.647, "PBE0": 1.676, "ωB97M-V": 1.68, "Hartree–Fock": 1.711, "MP2": 1.677, "CCSD(T)": 1.682}, {"member": "Ge", "r²SCAN": 1.674, "LDA": 1.652, "PBE0": 1.678, "ωB97M-V": 1.685, "Hartree–Fock": 1.715, "MP2": 1.682, "CCSD(T)": 1.688}, {"member": "As", "r²SCAN": 1.707, "LDA": 1.674, "PBE0": 1.707, "ωB97M-V": 1.71, "Hartree–Fock": 1.765, "MP2": 1.714, "CCSD(T)": 1.718}, {"member": "Se", "r²SCAN": 1.679, "LDA": 1.648, "PBE0": 1.677, "ωB97M-V": 1.682, "Hartree–Fock": 1.729, "MP2": 1.677, "CCSD(T)": 1.686}, {"member": "Br", "r²SCAN": 1.781, "LDA": 1.749, "PBE0": 1.779, "ωB97M-V": 1.792, "Hartree–Fock": 1.834, "MP2": 1.784, "CCSD(T)": 1.795}, {"member": "Kr", "r²SCAN": 1.946, "LDA": 1.911, "PBE0": 1.941, "ωB97M-V": 1.95, "Hartree–Fock": 1.989, "MP2": 1.947, "CCSD(T)": 1.955}, {"member": "Rb", "r²SCAN": 1.927, "LDA": 1.893, "PBE0": 1.923, "ωB97M-V": 1.933, "Hartree–Fock": 1.972, "MP2": 1.936, "CCSD(T)": 1.941}, {"member": "Sr", "r²SCAN": 1.888, "LDA": 1.856, "PBE0": 1.888, "ωB97M-V": 1.898, "Hartree–Fock": 1.941, "MP2": 1.9, "CCSD(T)": 1.907}, {"member": "Zr", "r²SCAN": 1.801, "LDA": 1.757, "PBE0": 1.794, "ωB97M-V": 1.804, "Hartree–Fock": 1.861, "MP2": 1.796, "CCSD(T)": 1.81}, {"member": "Nb", "r²SCAN": 1.766, "LDA": 1.73, "PBE0": 1.764, "ωB97M-V": 1.771, "Hartree–Fock": 1.824, "MP2": 1.758, "CCSD(T)": 1.771}, {"member": "Mo", "r²SCAN": 1.766, "LDA": 1.717, "PBE0": 1.759, "ωB97M-V": 1.756, "Hartree–Fock": 1.836, "MP2": 1.75, "CCSD(T)": 1.76}, {"member": "Tc", "r²SCAN": 1.721, "LDA": 1.68, "PBE0": 1.72, "ωB97M-V": 1.726, "Hartree–Fock": 1.811, "MP2": 1.717, "CCSD(T)": 1.736}, {"member": "Ru", "r²SCAN": 1.688, "LDA": 1.645, "PBE0": 1.688, "ωB97M-V": 1.688, "Hartree–Fock": 1.771, "MP2": 1.671, "CCSD(T)": 1.691}, {"member": "Rh", "r²SCAN": 1.658, "LDA": 1.617, "PBE0": 1.657, "ωB97M-V": 1.659, "Hartree–Fock": 1.73, "MP2": 1.638, "CCSD(T)": 1.659}, {"member": "Pd", "r²SCAN": 1.637, "LDA": 1.613, "PBE0": 1.643, "ωB97M-V": 1.653, "Hartree–Fock": 1.686, "MP2": 1.632, "CCSD(T)": 1.644}, {"member": "Ag", "r²SCAN": 1.705, "LDA": 1.679, "PBE0": 1.709, "ωB97M-V": 1.713, "Hartree–Fock": 1.745, "MP2": 1.701, "CCSD(T)": 1.711}, {"member": "Cd", "r²SCAN": 1.795, "LDA": 1.767, "PBE0": 1.796, "ωB97M-V": 1.798, "Hartree–Fock": 1.829, "MP2": 1.793, "CCSD(T)": 1.801}, {"member": "In", "r²SCAN": 1.82, "LDA": 1.793, "PBE0": 1.822, "ωB97M-V": 1.825, "Hartree–Fock": 1.856, "MP2": 1.823, "CCSD(T)": 1.829}, {"member": "Sn", "r²SCAN": 1.824, "LDA": 1.799, "PBE0": 1.826, "ωB97M-V": 1.83, "Hartree–Fock": 1.86, "MP2": 1.829, "CCSD(T)": 1.835}, {"member": "Sb", "r²SCAN": 1.861, "LDA": 1.824, "PBE0": 1.857, "ωB97M-V": 1.859, "Hartree–Fock": 1.912, "MP2": 1.869, "CCSD(T)": 1.872}, {"member": "Te", "r²SCAN": 1.838, "LDA": 1.803, "PBE0": 1.834, "ωB97M-V": 1.838, "Hartree–Fock": 1.885, "MP2": 1.837, "CCSD(T)": 1.845}, {"member": "I", "r²SCAN": 1.926, "LDA": 1.891, "PBE0": 1.922, "ωB97M-V": 1.933, "Hartree–Fock": 1.975, "MP2": 1.93, "CCSD(T)": 1.94}, {"member": "Xe", "r²SCAN": 2.07, "LDA": 2.032, "PBE0": 2.063, "ωB97M-V": 2.073, "Hartree–Fock": 2.116, "MP2": 2.07, "CCSD(T)": 2.08}, {"member": "Cs", "r²SCAN": 2.04, "LDA": 2.003, "PBE0": 2.035, "ωB97M-V": 2.046, "Hartree–Fock": 2.091, "MP2": 2.052, "CCSD(T)": 2.057}, {"member": "Ba", "r²SCAN": 1.988, "LDA": 1.953, "PBE0": 1.987, "ωB97M-V": 1.998, "Hartree–Fock": 2.049, "MP2": 2.004, "CCSD(T)": 2.011}, {"member": "La", "r²SCAN": 1.936, "LDA": 1.889, "PBE0": 1.931, "ωB97M-V": 1.939, "Hartree–Fock": 2.008, "MP2": 1.948, "CCSD(T)": 1.957}, {"member": "Lu", "r²SCAN": 1.811, "LDA": 1.78, "PBE0": 1.819, "ωB97M-V": 1.828, "Hartree–Fock": 1.87, "MP2": 1.812, "CCSD(T)": 1.827}, {"member": "Hf", "r²SCAN": 1.798, "LDA": 1.765, "PBE0": 1.802, "ωB97M-V": 1.812, "Hartree–Fock": 1.863, "MP2": 1.801, "CCSD(T)": 1.816}, {"member": "Ta", "r²SCAN": 1.777, "LDA": 1.742, "PBE0": 1.778, "ωB97M-V": 1.79, "Hartree–Fock": 1.833, "MP2": 1.776, "CCSD(T)": 1.792}, {"member": "W", "r²SCAN": 1.769, "LDA": 1.724, "PBE0": 1.765, "ωB97M-V": 1.763, "Hartree–Fock": 1.841, "MP2": 1.752, "CCSD(T)": 1.764}, {"member": "Re", "r²SCAN": 1.766, "LDA": 1.728, "PBE0": 1.772, "ωB97M-V": 1.784, "Hartree–Fock": 1.842, "MP2": 1.773, "CCSD(T)": 1.79}, {"member": "Os", "r²SCAN": 1.723, "LDA": 1.685, "PBE0": 1.725, "ωB97M-V": 1.737, "Hartree–Fock": 1.804, "MP2": 1.722, "CCSD(T)": 1.739}, {"member": "Ir", "r²SCAN": 1.69, "LDA": 1.652, "PBE0": 1.69, "ωB97M-V": 1.697, "Hartree–Fock": 1.762, "MP2": 1.681, "CCSD(T)": 1.699}, {"member": "Pt", "r²SCAN": 1.664, "LDA": 1.635, "PBE0": 1.667, "ωB97M-V": 1.673, "Hartree–Fock": 1.722, "MP2": 1.654, "CCSD(T)": 1.669}, {"member": "Au", "r²SCAN": 1.728, "LDA": 1.705, "PBE0": 1.734, "ωB97M-V": 1.74, "Hartree–Fock": 1.77, "MP2": 1.728, "CCSD(T)": 1.738}, {"member": "Hg", "r²SCAN": 1.844, "LDA": 1.815, "PBE0": 1.845, "ωB97M-V": 1.848, "Hartree–Fock": 1.879, "MP2": 1.845, "CCSD(T)": 1.854}, {"member": "Tl", "r²SCAN": 1.872, "LDA": 1.843, "PBE0": 1.873, "ωB97M-V": 1.876, "Hartree–Fock": 1.909, "MP2": 1.875, "CCSD(T)": 1.883}, {"member": "Pb", "r²SCAN": 1.881, "LDA": 1.853, "PBE0": 1.881, "ωB97M-V": 1.886, "Hartree–Fock": 1.918, "MP2": 1.885, "CCSD(T)": 1.892}, {"member": "Bi", "r²SCAN": 1.924, "LDA": 1.884, "PBE0": 1.918, "ωB97M-V": 1.919, "Hartree–Fock": 1.976, "MP2": 1.928, "CCSD(T)": 1.933}], "agreement": {"margin": 0.005, "all methods but Hartree–Fock": {"on_each_member's_sign": {"agree": 69, "disagree": 0}, "on_each_pair's_order": {"agree": 2232, "disagree": 26, "too_close_to_tell": 88}}, "all methods": {"on_each_member's_sign": {"agree": 69, "disagree": 0}, "on_each_pair's_order": {"agree": 2167, "disagree": 85, "too_close_to_tell": 94}}, "LDA against r²SCAN": {"on_each_member's_sign": {"agree": 69, "disagree": 0}, "on_each_pair's_order": {"agree": 2263, "disagree": 9, "too_close_to_tell": 74}, "mean_difference": -0.0326, "mean_absolute_difference_as_percent_of_the_mean_size": 1.9, "mean_absolute_difference_in_changes_between_members_as_percent_of_their_mean_size": 4.2}, "PBE0 against r²SCAN": {"on_each_member's_sign": {"agree": 69, "disagree": 0}, "on_each_pair's_order": {"agree": 2288, "disagree": 0, "too_close_to_tell": 58}, "mean_difference": -5.8e-05, "mean_absolute_difference_as_percent_of_the_mean_size": 0.2, "mean_absolute_difference_in_changes_between_members_as_percent_of_their_mean_size": 2.2}, "ωB97M-V against r²SCAN": {"on_each_member's_sign": {"agree": 69, "disagree": 0}, "on_each_pair's_order": {"agree": 2284, "disagree": 3, "too_close_to_tell": 59}, "mean_difference": 0.00575, "mean_absolute_difference_as_percent_of_the_mean_size": 0.4, "mean_absolute_difference_in_changes_between_members_as_percent_of_their_mean_size": 3.2}, "MP2 against r²SCAN": {"on_each_member's_sign": {"agree": 69, "disagree": 0}, "on_each_pair's_order": {"agree": 2265, "disagree": 10, "too_close_to_tell": 71}, "mean_difference": 0.000348, "mean_absolute_difference_as_percent_of_the_mean_size": 0.4, "mean_absolute_difference_in_changes_between_members_as_percent_of_their_mean_size": 4.5}, "CCSD(T) against r²SCAN": {"on_each_member's_sign": {"agree": 69, "disagree": 0}, "on_each_pair's_order": {"agree": 2273, "disagree": 1, "too_close_to_tell": 72}, "mean_difference": 0.00996, "mean_absolute_difference_as_percent_of_the_mean_size": 0.6, "mean_absolute_difference_in_changes_between_members_as_percent_of_their_mean_size": 3.7}, "Hartree–Fock against r²SCAN": {"on_each_member's_sign": {"agree": 69, "disagree": 0}, "on_each_pair's_order": {"agree": 2217, "disagree": 50, "too_close_to_tell": 79}, "mean_difference": 0.0539, "mean_absolute_difference_as_percent_of_the_mean_size": 3.2, "mean_absolute_difference_in_changes_between_members_as_percent_of_their_mean_size": 11.6}}}, {"quantity": "the closest approach at 100 eV, in Å", "methods_and_checks": [{"for": ["H", "He", "Li", "Be", "B", "C", "N", "O", "F", "Ne", "Na", "Mg", "Al", "Si", "P", "S", "Cl", "Ar", "K", "Ca", "Sc", "Ti", "V", "Cr", "Mn", "Fe", "Co", "Ni", "Cu", "Zn", "Ga", "Ge", "As", "Se", "Br", "Kr", "Rb", "Sr", "Zr", "Nb", "Mo", "Ru", "Rh", "Pd", "Ag", "Cd", "In", "Sn", "Sb", "Te", "I", "Xe", "Cs", "Ba", "La", "Lu", "Hf", "Ta", "W", "Re", "Os", "Ir", "Pt", "Au", "Hg", "Tl", "Pb", "Bi"], "about": "All-electron calculations in PySCF, spin-unrestricted, with scalar relativity (spin-free X2C), Gaussian nuclei, density fitting and no spin–orbit coupling. The basis is Dyall's uncontracted all-electron triple-zeta one, to which we added even-tempered diffuse functions, and d and f functions in its gaps. It has no counterpoise correction. Of the functionals, r²SCAN is the main one, and only ωB97M-V has a term for dispersion. At each distance r²SCAN searched the spins and the numbers of filled σ, π, δ and φ orbitals, in the like double-zeta basis, with real orbitals and the symmetry C2v. It moved one electron at a time, tried the neighbouring distances' configurations and orbitals, and tried opposite spins on the two atoms. The other methods ranked up to twelve of its configurations within 2 eV of its lowest, in that basis. Its own lowest few and each of theirs were then run in the triple-zeta basis, where each method gives its lowest. They all start from r²SCAN's orbitals, so they can miss a state that it puts higher or lacks, as where Hartree–Fock would part the two spins further, or slide into another of the same symmetry. No solution's stability was tested, so one may be a saddle point, and too high. For each free atom, up to eight within 2 eV were run in every method. A d-block atom was also run from every high-spin filling of its s and d orbitals, and of their hybrids. Under about 100 eV, Hartree–Fock then made a like search of its own for the pair, and gives the lower of its two results. MP2 and CCSD(T) weren't run on that search's states. The turning point of a head-on collision with that energy in the centre-of-mass frame, by interpolating each method's energies. MP2 and CCSD(T) freeze the inner shells of heavy pairs. Hartree–Fock has no correlation, so it's also tallied apart. Pairs of noble gases missed our check against 26 curves of 14 pairs, which were fitted to the scattering of fast beams between 1954 and 1974, and mostly come from one review (Leonas, Sov. Phys. Usp. 15, 266 (1973)). At the middles of those curves, from 0.4 to 78 eV, r²SCAN's closest approach is off by a mean 5.4% (the mark was 5%, the signed mean is +3.7% and the worst 13%), CCSD(T)'s by 5.4% and the ZBL formula's by 9.7%. In its changes between pairs, of a mean 0.61 Å, r²SCAN is off by 21% (the mark was a third), with the right sign in 219 of the 222 over 0.1 Å. Other pairs are unchecked."}, {"for": ["Tc"], "about": "All-electron calculations in PySCF, spin-unrestricted, with scalar relativity (spin-free X2C), Gaussian nuclei, density fitting and no spin–orbit coupling. The basis is Dyall's uncontracted all-electron triple-zeta one, to which we added even-tempered diffuse functions, and d and f functions in its gaps. It has no counterpoise correction. Of the functionals, r²SCAN is the main one, and only ωB97M-V has a term for dispersion. At each distance r²SCAN searched the spins and the numbers of filled σ, π, δ and φ orbitals, in the like double-zeta basis, with real orbitals and the symmetry C2v. It moved one electron at a time, tried the neighbouring distances' configurations and orbitals, and tried opposite spins on the two atoms. The other methods ranked up to twelve of its configurations within 2 eV of its lowest, in that basis. Its own lowest few and each of theirs were then run in the triple-zeta basis, where each method gives its lowest. They all start from r²SCAN's orbitals, so they can miss a state that it puts higher or lacks, as where Hartree–Fock would part the two spins further, or slide into another of the same symmetry. No solution's stability was tested, so one may be a saddle point, and too high. For each free atom, up to eight within 2 eV were run in every method. A d-block atom was also run from every high-spin filling of its s and d orbitals, and of their hybrids. Under about 100 eV, Hartree–Fock then made a like search of its own for the pair, and gives the lower of its two results. MP2 and CCSD(T) weren't run on that search's states. Since r²SCAN doesn't keep Tc's d⁵s², every method, with MP2 and CCSD(T), was also run under about 15 eV from the free atoms' Hartree–Fock orbitals, with Tc in that state and any spins opposed, and gives its lowest result. The turning point of a head-on collision with that energy in the centre-of-mass frame, by interpolating each method's energies. MP2 and CCSD(T) freeze the inner shells of heavy pairs. Hartree–Fock has no correlation, so it's also tallied apart. Pairs of noble gases missed our check against 26 curves of 14 pairs, which were fitted to the scattering of fast beams between 1954 and 1974, and mostly come from one review (Leonas, Sov. Phys. Usp. 15, 266 (1973)). At the middles of those curves, from 0.4 to 78 eV, r²SCAN's closest approach is off by a mean 5.4% (the mark was 5%, the signed mean is +3.7% and the worst 13%), CCSD(T)'s by 5.4% and the ZBL formula's by 9.7%. In its changes between pairs, of a mean 0.61 Å, r²SCAN is off by 21% (the mark was a third), with the right sign in 219 of the 222 over 0.1 Å. Other pairs are unchecked."}], "members": [{"member": "H", "r²SCAN": 0.493, "LDA": 0.491, "PBE0": 0.493, "ωB97M-V": 0.493, "Hartree–Fock": 0.495, "MP2": 0.493, "CCSD(T)": 0.493}, {"member": "He", "r²SCAN": 0.632, "LDA": 0.629, "PBE0": 0.631, "ωB97M-V": 0.631, "Hartree–Fock": 0.634, "MP2": 0.631, "CCSD(T)": 0.631}, {"member": "Li", "r²SCAN": 0.71, "LDA": 0.706, "PBE0": 0.709, "ωB97M-V": 0.71, "Hartree–Fock": 0.713, "MP2": 0.709, "CCSD(T)": 0.709}, {"member": "Be", "r²SCAN": 0.772, "LDA": 0.767, "PBE0": 0.772, "ωB97M-V": 0.773, "Hartree–Fock": 0.777, "MP2": 0.772, "CCSD(T)": 0.773}, {"member": "B", "r²SCAN": 0.81, "LDA": 0.805, "PBE0": 0.81, "ωB97M-V": 0.811, "Hartree–Fock": 0.817, "MP2": 0.81, "CCSD(T)": 0.812}, {"member": "C", "r²SCAN": 0.829, "LDA": 0.824, "PBE0": 0.829, "ωB97M-V": 0.83, "Hartree–Fock": 0.836, "MP2": 0.829, "CCSD(T)": 0.83}, {"member": "N", "r²SCAN": 0.842, "LDA": 0.836, "PBE0": 0.841, "ωB97M-V": 0.842, "Hartree–Fock": 0.849, "MP2": 0.842, "CCSD(T)": 0.843}, {"member": "O", "r²SCAN": 0.844, "LDA": 0.839, "PBE0": 0.844, "ωB97M-V": 0.845, "Hartree–Fock": 0.85, "MP2": 0.844, "CCSD(T)": 0.845}, {"member": "F", "r²SCAN": 0.861, "LDA": 0.857, "PBE0": 0.861, "ωB97M-V": 0.862, "Hartree–Fock": 0.864, "MP2": 0.861, "CCSD(T)": 0.861}, {"member": "Ne", "r²SCAN": 0.898, "LDA": 0.893, "PBE0": 0.897, "ωB97M-V": 0.898, "Hartree–Fock": 0.9, "MP2": 0.898, "CCSD(T)": 0.898}, {"member": "Na", "r²SCAN": 0.929, "LDA": 0.924, "PBE0": 0.929, "ωB97M-V": 0.93, "Hartree–Fock": 0.933, "MP2": 0.929, "CCSD(T)": 0.929}, {"member": "Mg", "r²SCAN": 0.965, "LDA": 0.959, "PBE0": 0.964, "ωB97M-V": 0.966, "Hartree–Fock": 0.969, "MP2": 0.964, "CCSD(T)": 0.964}, {"member": "Al", "r²SCAN": 0.994, "LDA": 0.988, "PBE0": 0.994, "ωB97M-V": 0.995, "Hartree–Fock": 1.0, "MP2": 0.994, "CCSD(T)": 0.994}, {"member": "Si", "r²SCAN": 1.015, "LDA": 1.009, "PBE0": 1.015, "ωB97M-V": 1.017, "Hartree–Fock": 1.023, "MP2": 1.019, "CCSD(T)": 1.019}, {"member": "P", "r²SCAN": 1.033, "LDA": 1.026, "PBE0": 1.032, "ωB97M-V": 1.033, "Hartree–Fock": 1.042, "MP2": 1.036, "CCSD(T)": 1.037}, {"member": "S", "r²SCAN": 1.039, "LDA": 1.032, "PBE0": 1.039, "ωB97M-V": 1.04, "Hartree–Fock": 1.048, "MP2": 1.04, "CCSD(T)": 1.041}, {"member": "Cl", "r²SCAN": 1.055, "LDA": 1.048, "PBE0": 1.054, "ωB97M-V": 1.056, "Hartree–Fock": 1.064, "MP2": 1.056, "CCSD(T)": 1.057}, {"member": "Ar", "r²SCAN": 1.082, "LDA": 1.075, "PBE0": 1.082, "ωB97M-V": 1.085, "Hartree–Fock": 1.092, "MP2": 1.084, "CCSD(T)": 1.085}, {"member": "K", "r²SCAN": 1.089, "LDA": 1.081, "PBE0": 1.089, "ωB97M-V": 1.093, "Hartree–Fock": 1.103, "MP2": 1.092, "CCSD(T)": 1.094}, {"member": "Ca", "r²SCAN": 1.087, "LDA": 1.079, "PBE0": 1.088, "ωB97M-V": 1.091, "Hartree–Fock": 1.103, "MP2": 1.091, "CCSD(T)": 1.093}, {"member": "Sc", "r²SCAN": 1.076, "LDA": 1.068, "PBE0": 1.077, "ωB97M-V": 1.08, "Hartree–Fock": 1.09, "MP2": 1.078, "CCSD(T)": 1.081}, {"member": "Ti", "r²SCAN": 1.065, "LDA": 1.057, "PBE0": 1.065, "ωB97M-V": 1.069, "Hartree–Fock": 1.077, "MP2": 1.064, "CCSD(T)": 1.069}, {"member": "V", "r²SCAN": 1.056, "LDA": 1.048, "PBE0": 1.056, "ωB97M-V": 1.058, "Hartree–Fock": 1.068, "MP2": 1.054, "CCSD(T)": 1.057}, {"member": "Cr", "r²SCAN": 1.051, "LDA": 1.042, "PBE0": 1.051, "ωB97M-V": 1.051, "Hartree–Fock": 1.064, "MP2": 1.047, "CCSD(T)": 1.051}, {"member": "Mn", "r²SCAN": 1.04, "LDA": 1.031, "PBE0": 1.041, "ωB97M-V": 1.043, "Hartree–Fock": 1.058, "MP2": 1.039, "CCSD(T)": 1.043}, {"member": "Fe", "r²SCAN": 1.027, "LDA": 1.019, "PBE0": 1.028, "ωB97M-V": 1.03, "Hartree–Fock": 1.044, "MP2": 1.021, "CCSD(T)": 1.029}, {"member": "Co", "r²SCAN": 1.016, "LDA": 1.009, "PBE0": 1.017, "ωB97M-V": 1.019, "Hartree–Fock": 1.031, "MP2": 1.012, "CCSD(T)": 1.018}, {"member": "Ni", "r²SCAN": 1.008, "LDA": 1.003, "PBE0": 1.009, "ωB97M-V": 1.01, "Hartree–Fock": 1.019, "MP2": 1.006, "CCSD(T)": 1.009}, {"member": "Cu", "r²SCAN": 1.019, "LDA": 1.015, "PBE0": 1.019, "ωB97M-V": 1.021, "Hartree–Fock": 1.022, "MP2": 1.019, "CCSD(T)": 1.019}, {"member": "Zn", "r²SCAN": 1.041, "LDA": 1.037, "PBE0": 1.041, "ωB97M-V": 1.042, "Hartree–Fock": 1.044, "MP2": 1.04, "CCSD(T)": 1.041}, {"member": "Ga", "r²SCAN": 1.061, "LDA": 1.057, "PBE0": 1.062, "ωB97M-V": 1.063, "Hartree–Fock": 1.067, "MP2": 1.062, "CCSD(T)": 1.063}, {"member": "Ge", "r²SCAN": 1.08, "LDA": 1.075, "PBE0": 1.081, "ωB97M-V": 1.083, "Hartree–Fock": 1.088, "MP2": 1.081, "CCSD(T)": 1.083}, {"member": "As", "r²SCAN": 1.101, "LDA": 1.094, "PBE0": 1.101, "ωB97M-V": 1.102, "Hartree–Fock": 1.11, "MP2": 1.1, "CCSD(T)": 1.102}, {"member": "Se", "r²SCAN": 1.113, "LDA": 1.107, "PBE0": 1.113, "ωB97M-V": 1.115, "Hartree–Fock": 1.123, "MP2": 1.112, "CCSD(T)": 1.115}, {"member": "Br", "r²SCAN": 1.137, "LDA": 1.13, "PBE0": 1.136, "ωB97M-V": 1.139, "Hartree–Fock": 1.145, "MP2": 1.136, "CCSD(T)": 1.138}, {"member": "Kr", "r²SCAN": 1.171, "LDA": 1.163, "PBE0": 1.171, "ωB97M-V": 1.173, "Hartree–Fock": 1.181, "MP2": 1.17, "CCSD(T)": 1.172}, {"member": "Rb", "r²SCAN": 1.183, "LDA": 1.175, "PBE0": 1.183, "ωB97M-V": 1.186, "Hartree–Fock": 1.196, "MP2": 1.188, "CCSD(T)": 1.189}, {"member": "Sr", "r²SCAN": 1.188, "LDA": 1.181, "PBE0": 1.189, "ωB97M-V": 1.192, "Hartree–Fock": 1.202, "MP2": 1.195, "CCSD(T)": 1.196}, {"member": "Zr", "r²SCAN": 1.176, "LDA": 1.167, "PBE0": 1.175, "ωB97M-V": 1.178, "Hartree–Fock": 1.188, "MP2": 1.175, "CCSD(T)": 1.179}, {"member": "Nb", "r²SCAN": 1.169, "LDA": 1.159, "PBE0": 1.168, "ωB97M-V": 1.169, "Hartree–Fock": 1.183, "MP2": 1.166, "CCSD(T)": 1.169}, {"member": "Mo", "r²SCAN": 1.163, "LDA": 1.153, "PBE0": 1.162, "ωB97M-V": 1.163, "Hartree–Fock": 1.178, "MP2": 1.159, "CCSD(T)": 1.163}, {"member": "Tc", "r²SCAN": 1.151, "LDA": 1.143, "PBE0": 1.151, "ωB97M-V": 1.152, "Hartree–Fock": 1.166, "MP2": 1.149, "CCSD(T)": 1.153}, {"member": "Ru", "r²SCAN": 1.142, "LDA": 1.134, "PBE0": 1.142, "ωB97M-V": 1.143, "Hartree–Fock": 1.154, "MP2": 1.139, "CCSD(T)": 1.143}, {"member": "Rh", "r²SCAN": 1.136, "LDA": 1.129, "PBE0": 1.136, "ωB97M-V": 1.137, "Hartree–Fock": 1.146, "MP2": 1.133, "CCSD(T)": 1.136}, {"member": "Pd", "r²SCAN": 1.134, "LDA": 1.129, "PBE0": 1.134, "ωB97M-V": 1.136, "Hartree–Fock": 1.141, "MP2": 1.133, "CCSD(T)": 1.135}, {"member": "Ag", "r²SCAN": 1.148, "LDA": 1.142, "PBE0": 1.148, "ωB97M-V": 1.149, "Hartree–Fock": 1.154, "MP2": 1.147, "CCSD(T)": 1.148}, {"member": "Cd", "r²SCAN": 1.166, "LDA": 1.16, "PBE0": 1.166, "ωB97M-V": 1.167, "Hartree–Fock": 1.171, "MP2": 1.165, "CCSD(T)": 1.167}, {"member": "In", "r²SCAN": 1.181, "LDA": 1.175, "PBE0": 1.181, "ωB97M-V": 1.182, "Hartree–Fock": 1.187, "MP2": 1.181, "CCSD(T)": 1.182}, {"member": "Sn", "r²SCAN": 1.195, "LDA": 1.188, "PBE0": 1.195, "ωB97M-V": 1.196, "Hartree–Fock": 1.202, "MP2": 1.195, "CCSD(T)": 1.197}, {"member": "Sb", "r²SCAN": 1.212, "LDA": 1.204, "PBE0": 1.212, "ωB97M-V": 1.213, "Hartree–Fock": 1.221, "MP2": 1.213, "CCSD(T)": 1.215}, {"member": "Te", "r²SCAN": 1.223, "LDA": 1.215, "PBE0": 1.222, "ωB97M-V": 1.224, "Hartree–Fock": 1.233, "MP2": 1.223, "CCSD(T)": 1.225}, {"member": "I", "r²SCAN": 1.245, "LDA": 1.236, "PBE0": 1.244, "ωB97M-V": 1.246, "Hartree–Fock": 1.253, "MP2": 1.245, "CCSD(T)": 1.247}, {"member": "Xe", "r²SCAN": 1.273, "LDA": 1.265, "PBE0": 1.273, "ωB97M-V": 1.276, "Hartree–Fock": 1.284, "MP2": 1.273, "CCSD(T)": 1.276}, {"member": "Cs", "r²SCAN": 1.279, "LDA": 1.27, "PBE0": 1.278, "ωB97M-V": 1.282, "Hartree–Fock": 1.293, "MP2": 1.286, "CCSD(T)": 1.287}, {"member": "Ba", "r²SCAN": 1.275, "LDA": 1.267, "PBE0": 1.276, "ωB97M-V": 1.28, "Hartree–Fock": 1.293, "MP2": 1.284, "CCSD(T)": 1.286}, {"member": "La", "r²SCAN": 1.261, "LDA": 1.25, "PBE0": 1.261, "ωB97M-V": 1.263, "Hartree–Fock": 1.283, "MP2": 1.269, "CCSD(T)": 1.272}, {"member": "Lu", "r²SCAN": 1.184, "LDA": 1.178, "PBE0": 1.186, "ωB97M-V": 1.188, "Hartree–Fock": 1.198, "MP2": 1.183, "CCSD(T)": 1.188}, {"member": "Hf", "r²SCAN": 1.187, "LDA": 1.18, "PBE0": 1.188, "ωB97M-V": 1.191, "Hartree–Fock": 1.201, "MP2": 1.185, "CCSD(T)": 1.19}, {"member": "Ta", "r²SCAN": 1.187, "LDA": 1.179, "PBE0": 1.187, "ωB97M-V": 1.19, "Hartree–Fock": 1.202, "MP2": 1.185, "CCSD(T)": 1.19}, {"member": "W", "r²SCAN": 1.187, "LDA": 1.178, "PBE0": 1.187, "ωB97M-V": 1.188, "Hartree–Fock": 1.204, "MP2": 1.183, "CCSD(T)": 1.188}, {"member": "Re", "r²SCAN": 1.185, "LDA": 1.178, "PBE0": 1.186, "ωB97M-V": 1.188, "Hartree–Fock": 1.201, "MP2": 1.184, "CCSD(T)": 1.188}, {"member": "Os", "r²SCAN": 1.18, "LDA": 1.173, "PBE0": 1.18, "ωB97M-V": 1.182, "Hartree–Fock": 1.192, "MP2": 1.18, "CCSD(T)": 1.183}, {"member": "Ir", "r²SCAN": 1.178, "LDA": 1.171, "PBE0": 1.178, "ωB97M-V": 1.18, "Hartree–Fock": 1.189, "MP2": 1.177, "CCSD(T)": 1.18}, {"member": "Pt", "r²SCAN": 1.178, "LDA": 1.172, "PBE0": 1.179, "ωB97M-V": 1.18, "Hartree–Fock": 1.187, "MP2": 1.177, "CCSD(T)": 1.18}, {"member": "Au", "r²SCAN": 1.194, "LDA": 1.188, "PBE0": 1.194, "ωB97M-V": 1.195, "Hartree–Fock": 1.2, "MP2": 1.194, "CCSD(T)": 1.195}, {"member": "Hg", "r²SCAN": 1.216, "LDA": 1.21, "PBE0": 1.215, "ωB97M-V": 1.216, "Hartree–Fock": 1.221, "MP2": 1.216, "CCSD(T)": 1.217}, {"member": "Tl", "r²SCAN": 1.231, "LDA": 1.224, "PBE0": 1.23, "ωB97M-V": 1.231, "Hartree–Fock": 1.237, "MP2": 1.231, "CCSD(T)": 1.232}, {"member": "Pb", "r²SCAN": 1.245, "LDA": 1.238, "PBE0": 1.244, "ωB97M-V": 1.245, "Hartree–Fock": 1.252, "MP2": 1.245, "CCSD(T)": 1.246}, {"member": "Bi", "r²SCAN": 1.262, "LDA": 1.253, "PBE0": 1.26, "ωB97M-V": 1.262, "Hartree–Fock": 1.27, "MP2": 1.262, "CCSD(T)": 1.264}], "agreement": {"margin": 0.005, "all methods but Hartree–Fock": {"on_each_member's_sign": {"agree": 69, "disagree": 0}, "on_each_pair's_order": {"agree": 2249, "disagree": 0, "too_close_to_tell": 97}}, "all methods": {"on_each_member's_sign": {"agree": 69, "disagree": 0}, "on_each_pair's_order": {"agree": 2228, "disagree": 4, "too_close_to_tell": 114}}, "LDA against r²SCAN": {"on_each_member's_sign": {"agree": 69, "disagree": 0}, "on_each_pair's_order": {"agree": 2263, "disagree": 0, "too_close_to_tell": 83}, "mean_difference": -0.00678, "mean_absolute_difference_as_percent_of_the_mean_size": 0.6, "mean_absolute_difference_in_changes_between_members_as_percent_of_their_mean_size": 1.2}, "PBE0 against r²SCAN": {"on_each_member's_sign": {"agree": 69, "disagree": 0}, "on_each_pair's_order": {"agree": 2271, "disagree": 0, "too_close_to_tell": 75}, "mean_difference": -5.8e-05, "mean_absolute_difference_as_percent_of_the_mean_size": 0.0, "mean_absolute_difference_in_changes_between_members_as_percent_of_their_mean_size": 0.5}, "ωB97M-V against r²SCAN": {"on_each_member's_sign": {"agree": 69, "disagree": 0}, "on_each_pair's_order": {"agree": 2268, "disagree": 0, "too_close_to_tell": 78}, "mean_difference": 0.00165, "mean_absolute_difference_as_percent_of_the_mean_size": 0.2, "mean_absolute_difference_in_changes_between_members_as_percent_of_their_mean_size": 0.9}, "MP2 against r²SCAN": {"on_each_member's_sign": {"agree": 69, "disagree": 0}, "on_each_pair's_order": {"agree": 2261, "disagree": 0, "too_close_to_tell": 85}, "mean_difference": 0.0, "mean_absolute_difference_as_percent_of_the_mean_size": 0.2, "mean_absolute_difference_in_changes_between_members_as_percent_of_their_mean_size": 1.6}, "CCSD(T) against r²SCAN": {"on_each_member's_sign": {"agree": 69, "disagree": 0}, "on_each_pair's_order": {"agree": 2265, "disagree": 0, "too_close_to_tell": 81}, "mean_difference": 0.00216, "mean_absolute_difference_as_percent_of_the_mean_size": 0.2, "mean_absolute_difference_in_changes_between_members_as_percent_of_their_mean_size": 1.5}, "Hartree–Fock against r²SCAN": {"on_each_member's_sign": {"agree": 69, "disagree": 0}, "on_each_pair's_order": {"agree": 2244, "disagree": 0, "too_close_to_tell": 102}, "mean_difference": 0.00971, "mean_absolute_difference_as_percent_of_the_mean_size": 0.9, "mean_absolute_difference_in_changes_between_members_as_percent_of_their_mean_size": 3.2}}}, {"quantity": "the closest approach at 100 eV less the ZBL formula's, in % of that", "methods_and_checks": [{"for": ["H", "He", "Li", "Be", "B", "C", "N", "O", "F", "Ne", "Na", "Mg", "Al", "Si", "P", "S", "Cl", "Ar", "K", "Ca", "Sc", "Ti", "V", "Cr", "Mn", "Fe", "Co", "Ni", "Cu", "Zn", "Ga", "Ge", "As", "Se", "Br", "Kr", "Rb", "Sr", "Zr", "Nb", "Mo", "Ru", "Rh", "Pd", "Ag", "Cd", "In", "Sn", "Sb", "Te", "I", "Xe", "Cs", "Ba", "La", "Lu", "Hf", "Ta", "W", "Re", "Os", "Ir", "Pt", "Au", "Hg", "Tl", "Pb", "Bi"], "about": "All-electron calculations in PySCF, spin-unrestricted, with scalar relativity (spin-free X2C), Gaussian nuclei, density fitting and no spin–orbit coupling. The basis is Dyall's uncontracted all-electron triple-zeta one, to which we added even-tempered diffuse functions, and d and f functions in its gaps. It has no counterpoise correction. Of the functionals, r²SCAN is the main one, and only ωB97M-V has a term for dispersion. At each distance r²SCAN searched the spins and the numbers of filled σ, π, δ and φ orbitals, in the like double-zeta basis, with real orbitals and the symmetry C2v. It moved one electron at a time, tried the neighbouring distances' configurations and orbitals, and tried opposite spins on the two atoms. The other methods ranked up to twelve of its configurations within 2 eV of its lowest, in that basis. Its own lowest few and each of theirs were then run in the triple-zeta basis, where each method gives its lowest. They all start from r²SCAN's orbitals, so they can miss a state that it puts higher or lacks, as where Hartree–Fock would part the two spins further, or slide into another of the same symmetry. No solution's stability was tested, so one may be a saddle point, and too high. For each free atom, up to eight within 2 eV were run in every method. A d-block atom was also run from every high-spin filling of its s and d orbitals, and of their hybrids. Under about 100 eV, Hartree–Fock then made a like search of its own for the pair, and gives the lower of its two results. MP2 and CCSD(T) weren't run on that search's states. The turning point of a head-on collision with that energy in the centre-of-mass frame, by interpolating each method's energies. MP2 and CCSD(T) freeze the inner shells of heavy pairs. Hartree–Fock has no correlation, so it's also tallied apart. Pairs of noble gases missed our check against 26 curves of 14 pairs, which were fitted to the scattering of fast beams between 1954 and 1974, and mostly come from one review (Leonas, Sov. Phys. Usp. 15, 266 (1973)). At the middles of those curves, from 0.4 to 78 eV, r²SCAN's closest approach is off by a mean 5.4% (the mark was 5%, the signed mean is +3.7% and the worst 13%), CCSD(T)'s by 5.4% and the ZBL formula's by 9.7%. In its changes between pairs, of a mean 0.61 Å, r²SCAN is off by 21% (the mark was a third), with the right sign in 219 of the 222 over 0.1 Å. Other pairs are unchecked."}, {"for": ["Tc"], "about": "All-electron calculations in PySCF, spin-unrestricted, with scalar relativity (spin-free X2C), Gaussian nuclei, density fitting and no spin–orbit coupling. The basis is Dyall's uncontracted all-electron triple-zeta one, to which we added even-tempered diffuse functions, and d and f functions in its gaps. It has no counterpoise correction. Of the functionals, r²SCAN is the main one, and only ωB97M-V has a term for dispersion. At each distance r²SCAN searched the spins and the numbers of filled σ, π, δ and φ orbitals, in the like double-zeta basis, with real orbitals and the symmetry C2v. It moved one electron at a time, tried the neighbouring distances' configurations and orbitals, and tried opposite spins on the two atoms. The other methods ranked up to twelve of its configurations within 2 eV of its lowest, in that basis. Its own lowest few and each of theirs were then run in the triple-zeta basis, where each method gives its lowest. They all start from r²SCAN's orbitals, so they can miss a state that it puts higher or lacks, as where Hartree–Fock would part the two spins further, or slide into another of the same symmetry. No solution's stability was tested, so one may be a saddle point, and too high. For each free atom, up to eight within 2 eV were run in every method. A d-block atom was also run from every high-spin filling of its s and d orbitals, and of their hybrids. Under about 100 eV, Hartree–Fock then made a like search of its own for the pair, and gives the lower of its two results. MP2 and CCSD(T) weren't run on that search's states. Since r²SCAN doesn't keep Tc's d⁵s², every method, with MP2 and CCSD(T), was also run under about 15 eV from the free atoms' Hartree–Fock orbitals, with Tc in that state and any spins opposed, and gives its lowest result. The turning point of a head-on collision with that energy in the centre-of-mass frame, by interpolating each method's energies. MP2 and CCSD(T) freeze the inner shells of heavy pairs. Hartree–Fock has no correlation, so it's also tallied apart. Pairs of noble gases missed our check against 26 curves of 14 pairs, which were fitted to the scattering of fast beams between 1954 and 1974, and mostly come from one review (Leonas, Sov. Phys. Usp. 15, 266 (1973)). At the middles of those curves, from 0.4 to 78 eV, r²SCAN's closest approach is off by a mean 5.4% (the mark was 5%, the signed mean is +3.7% and the worst 13%), CCSD(T)'s by 5.4% and the ZBL formula's by 9.7%. In its changes between pairs, of a mean 0.61 Å, r²SCAN is off by 21% (the mark was a third), with the right sign in 219 of the 222 over 0.1 Å. Other pairs are unchecked."}], "members": [{"member": "H", "r²SCAN": -3.1, "LDA": -3.4, "PBE0": -3.1, "ωB97M-V": -3.1, "Hartree–Fock": -2.8, "MP2": -3.2, "CCSD(T)": -3.2}, {"member": "He", "r²SCAN": 0.4, "LDA": -0.1, "PBE0": 0.3, "ωB97M-V": 0.3, "Hartree–Fock": 0.7, "MP2": 0.3, "CCSD(T)": 0.3}, {"member": "Li", "r²SCAN": 0.9, "LDA": 0.3, "PBE0": 0.8, "ωB97M-V": 0.9, "Hartree–Fock": 1.3, "MP2": 0.9, "CCSD(T)": 0.8}, {"member": "Be", "r²SCAN": 2.1, "LDA": 1.4, "PBE0": 2.0, "ωB97M-V": 2.1, "Hartree–Fock": 2.7, "MP2": 2.0, "CCSD(T)": 2.1}, {"member": "B", "r²SCAN": 1.5, "LDA": 0.8, "PBE0": 1.5, "ωB97M-V": 1.6, "Hartree–Fock": 2.3, "MP2": 1.5, "CCSD(T)": 1.7}, {"member": "C", "r²SCAN": -0.4, "LDA": -1.0, "PBE0": -0.4, "ωB97M-V": -0.3, "Hartree–Fock": 0.4, "MP2": -0.4, "CCSD(T)": -0.2}, {"member": "N", "r²SCAN": -2.2, "LDA": -2.9, "PBE0": -2.3, "ωB97M-V": -2.2, "Hartree–Fock": -1.4, "MP2": -2.2, "CCSD(T)": -2.1}, {"member": "O", "r²SCAN": -4.6, "LDA": -5.2, "PBE0": -4.7, "ωB97M-V": -4.6, "Hartree–Fock": -4.0, "MP2": -4.7, "CCSD(T)": -4.6}, {"member": "F", "r²SCAN": -5.0, "LDA": -5.6, "PBE0": -5.1, "ωB97M-V": -5.0, "Hartree–Fock": -4.7, "MP2": -5.1, "CCSD(T)": -5.0}, {"member": "Ne", "r²SCAN": -3.0, "LDA": -3.5, "PBE0": -3.1, "ωB97M-V": -3.0, "Hartree–Fock": -2.8, "MP2": -3.1, "CCSD(T)": -3.0}, {"member": "Na", "r²SCAN": -1.5, "LDA": -2.0, "PBE0": -1.5, "ωB97M-V": -1.4, "Hartree–Fock": -1.1, "MP2": -1.5, "CCSD(T)": -1.5}, {"member": "Mg", "r²SCAN": 0.6, "LDA": 0.0, "PBE0": 0.6, "ωB97M-V": 0.7, "Hartree–Fock": 1.1, "MP2": 0.5, "CCSD(T)": 0.6}, {"member": "Al", "r²SCAN": 2.1, "LDA": 1.5, "PBE0": 2.1, "ωB97M-V": 2.2, "Hartree–Fock": 2.7, "MP2": 2.1, "CCSD(T)": 2.2}, {"member": "Si", "r²SCAN": 2.9, "LDA": 2.3, "PBE0": 2.9, "ωB97M-V": 3.1, "Hartree–Fock": 3.7, "MP2": 3.3, "CCSD(T)": 3.3}, {"member": "P", "r²SCAN": 3.4, "LDA": 2.7, "PBE0": 3.3, "ωB97M-V": 3.4, "Hartree–Fock": 4.3, "MP2": 3.7, "CCSD(T)": 3.8}, {"member": "S", "r²SCAN": 2.9, "LDA": 2.2, "PBE0": 2.8, "ωB97M-V": 2.9, "Hartree–Fock": 3.8, "MP2": 2.9, "CCSD(T)": 3.1}, {"member": "Cl", "r²SCAN": 3.4, "LDA": 2.7, "PBE0": 3.3, "ωB97M-V": 3.5, "Hartree–Fock": 4.2, "MP2": 3.4, "CCSD(T)": 3.6}, {"member": "Ar", "r²SCAN": 5.0, "LDA": 4.3, "PBE0": 5.0, "ωB97M-V": 5.3, "Hartree–Fock": 6.0, "MP2": 5.2, "CCSD(T)": 5.3}, {"member": "K", "r²SCAN": 4.7, "LDA": 4.0, "PBE0": 4.8, "ωB97M-V": 5.1, "Hartree–Fock": 6.1, "MP2": 5.1, "CCSD(T)": 5.2}, {"member": "Ca", "r²SCAN": 3.6, "LDA": 2.9, "PBE0": 3.8, "ωB97M-V": 4.1, "Hartree–Fock": 5.2, "MP2": 4.1, "CCSD(T)": 4.2}, {"member": "Sc", "r²SCAN": 1.8, "LDA": 1.0, "PBE0": 1.9, "ωB97M-V": 2.2, "Hartree–Fock": 3.1, "MP2": 2.0, "CCSD(T)": 2.3}, {"member": "Ti", "r²SCAN": 0.0, "LDA": -0.7, "PBE0": 0.0, "ωB97M-V": 0.4, "Hartree–Fock": 1.2, "MP2": 0.0, "CCSD(T)": 0.4}, {"member": "V", "r²SCAN": -1.5, "LDA": -2.3, "PBE0": -1.5, "ωB97M-V": -1.4, "Hartree–Fock": -0.3, "MP2": -1.7, "CCSD(T)": -1.4}, {"member": "Cr", "r²SCAN": -2.6, "LDA": -3.5, "PBE0": -2.6, "ωB97M-V": -2.6, "Hartree–Fock": -1.4, "MP2": -3.0, "CCSD(T)": -2.6}, {"member": "Mn", "r²SCAN": -4.3, "LDA": -5.0, "PBE0": -4.2, "ωB97M-V": -4.0, "Hartree–Fock": -2.5, "MP2": -4.4, "CCSD(T)": -3.9}, {"member": "Fe", "r²SCAN": -6.0, "LDA": -6.7, "PBE0": -5.9, "ωB97M-V": -5.8, "Hartree–Fock": -4.4, "MP2": -6.6, "CCSD(T)": -5.8}, {"member": "Co", "r²SCAN": -7.5, "LDA": -8.2, "PBE0": -7.4, "ωB97M-V": -7.3, "Hartree–Fock": -6.1, "MP2": -7.9, "CCSD(T)": -7.4}, {"member": "Ni", "r²SCAN": -8.7, "LDA": -9.2, "PBE0": -8.7, "ωB97M-V": -8.5, "Hartree–Fock": -7.7, "MP2": -8.9, "CCSD(T)": -8.7}, {"member": "Cu", "r²SCAN": -8.3, "LDA": -8.6, "PBE0": -8.2, "ωB97M-V": -8.1, "Hartree–Fock": -8.0, "MP2": -8.3, "CCSD(T)": -8.2}, {"member": "Zn", "r²SCAN": -6.7, "LDA": -7.1, "PBE0": -6.7, "ωB97M-V": -6.6, "Hartree–Fock": -6.4, "MP2": -6.8, "CCSD(T)": -6.7}, {"member": "Ga", "r²SCAN": -5.3, "LDA": -5.8, "PBE0": -5.3, "ωB97M-V": -5.1, "Hartree–Fock": -4.8, "MP2": -5.3, "CCSD(T)": -5.2}, {"member": "Ge", "r²SCAN": -4.1, "LDA": -4.6, "PBE0": -4.0, "ωB97M-V": -3.9, "Hartree–Fock": -3.4, "MP2": -4.0, "CCSD(T)": -3.9}, {"member": "As", "r²SCAN": -2.7, "LDA": -3.3, "PBE0": -2.7, "ωB97M-V": -2.6, "Hartree–Fock": -1.9, "MP2": -2.7, "CCSD(T)": -2.6}, {"member": "Se", "r²SCAN": -2.0, "LDA": -2.6, "PBE0": -2.0, "ωB97M-V": -1.8, "Hartree–Fock": -1.2, "MP2": -2.1, "CCSD(T)": -1.9}, {"member": "Br", "r²SCAN": -0.3, "LDA": -1.0, "PBE0": -0.4, "ωB97M-V": -0.2, "Hartree–Fock": 0.4, "MP2": -0.4, "CCSD(T)": -0.2}, {"member": "Kr", "r²SCAN": 2.3, "LDA": 1.6, "PBE0": 2.2, "ωB97M-V": 2.4, "Hartree–Fock": 3.1, "MP2": 2.2, "CCSD(T)": 2.4}, {"member": "Rb", "r²SCAN": 2.9, "LDA": 2.3, "PBE0": 2.9, "ωB97M-V": 3.2, "Hartree–Fock": 4.1, "MP2": 3.4, "CCSD(T)": 3.5}, {"member": "Sr", "r²SCAN": 3.0, "LDA": 2.4, "PBE0": 3.1, "ωB97M-V": 3.4, "Hartree–Fock": 4.2, "MP2": 3.6, "CCSD(T)": 3.7}, {"member": "Zr", "r²SCAN": 1.3, "LDA": 0.5, "PBE0": 1.2, "ωB97M-V": 1.4, "Hartree–Fock": 2.3, "MP2": 1.2, "CCSD(T)": 1.5}, {"member": "Nb", "r²SCAN": 0.3, "LDA": -0.5, "PBE0": 0.2, "ωB97M-V": 0.4, "Hartree–Fock": 1.5, "MP2": 0.0, "CCSD(T)": 0.4}, {"member": "Mo", "r²SCAN": -0.5, "LDA": -1.3, "PBE0": -0.6, "ωB97M-V": -0.5, "Hartree–Fock": 0.8, "MP2": -0.8, "CCSD(T)": -0.5}, {"member": "Tc", "r²SCAN": -1.8, "LDA": -2.5, "PBE0": -1.9, "ωB97M-V": -1.7, "Hartree–Fock": -0.5, "MP2": -2.0, "CCSD(T)": -1.6}, {"member": "Ru", "r²SCAN": -2.9, "LDA": -3.6, "PBE0": -2.9, "ωB97M-V": -2.8, "Hartree–Fock": -1.9, "MP2": -3.1, "CCSD(T)": -2.8}, {"member": "Rh", "r²SCAN": -3.7, "LDA": -4.3, "PBE0": -3.7, "ωB97M-V": -3.6, "Hartree–Fock": -2.9, "MP2": -3.9, "CCSD(T)": -3.7}, {"member": "Pd", "r²SCAN": -4.1, "LDA": -4.6, "PBE0": -4.1, "ωB97M-V": -3.9, "Hartree–Fock": -3.6, "MP2": -4.2, "CCSD(T)": -4.1}, {"member": "Ag", "r²SCAN": -3.3, "LDA": -3.7, "PBE0": -3.2, "ωB97M-V": -3.1, "Hartree–Fock": -2.8, "MP2": -3.3, "CCSD(T)": -3.2}, {"member": "Cd", "r²SCAN": -2.0, "LDA": -2.4, "PBE0": -2.0, "ωB97M-V": -1.9, "Hartree–Fock": -1.5, "MP2": -2.0, "CCSD(T)": -1.9}, {"member": "In", "r²SCAN": -1.0, "LDA": -1.5, "PBE0": -1.0, "ωB97M-V": -0.9, "Hartree–Fock": -0.4, "MP2": -1.0, "CCSD(T)": -0.9}, {"member": "Sn", "r²SCAN": 0.0, "LDA": -0.6, "PBE0": -0.1, "ωB97M-V": 0.1, "Hartree–Fock": 0.6, "MP2": 0.0, "CCSD(T)": 0.1}, {"member": "Sb", "r²SCAN": 1.2, "LDA": 0.5, "PBE0": 1.1, "ωB97M-V": 1.2, "Hartree–Fock": 1.9, "MP2": 1.2, "CCSD(T)": 1.3}, {"member": "Te", "r²SCAN": 1.8, "LDA": 1.2, "PBE0": 1.8, "ωB97M-V": 1.9, "Hartree–Fock": 2.6, "MP2": 1.9, "CCSD(T)": 2.0}, {"member": "I", "r²SCAN": 3.4, "LDA": 2.7, "PBE0": 3.3, "ωB97M-V": 3.5, "Hartree–Fock": 4.1, "MP2": 3.4, "CCSD(T)": 3.6}, {"member": "Xe", "r²SCAN": 5.5, "LDA": 4.8, "PBE0": 5.4, "ωB97M-V": 5.7, "Hartree–Fock": 6.4, "MP2": 5.5, "CCSD(T)": 5.7}, {"member": "Cs", "r²SCAN": 5.7, "LDA": 5.0, "PBE0": 5.7, "ωB97M-V": 6.0, "Hartree–Fock": 6.9, "MP2": 6.3, "CCSD(T)": 6.4}, {"member": "Ba", "r²SCAN": 5.2, "LDA": 4.5, "PBE0": 5.3, "ωB97M-V": 5.6, "Hartree–Fock": 6.7, "MP2": 5.9, "CCSD(T)": 6.1}, {"member": "La", "r²SCAN": 3.8, "LDA": 2.9, "PBE0": 3.8, "ωB97M-V": 4.0, "Hartree–Fock": 5.6, "MP2": 4.5, "CCSD(T)": 4.7}, {"member": "Lu", "r²SCAN": -5.0, "LDA": -5.5, "PBE0": -4.9, "ωB97M-V": -4.6, "Hartree–Fock": -3.9, "MP2": -5.1, "CCSD(T)": -4.7}, {"member": "Hf", "r²SCAN": -4.9, "LDA": -5.5, "PBE0": -4.8, "ωB97M-V": -4.6, "Hartree–Fock": -3.7, "MP2": -5.0, "CCSD(T)": -4.6}, {"member": "Ta", "r²SCAN": -5.1, "LDA": -5.7, "PBE0": -5.0, "ωB97M-V": -4.8, "Hartree–Fock": -3.9, "MP2": -5.2, "CCSD(T)": -4.8}, {"member": "W", "r²SCAN": -5.2, "LDA": -5.9, "PBE0": -5.2, "ωB97M-V": -5.1, "Hartree–Fock": -3.9, "MP2": -5.5, "CCSD(T)": -5.1}, {"member": "Re", "r²SCAN": -5.5, "LDA": -6.1, "PBE0": -5.4, "ωB97M-V": -5.2, "Hartree–Fock": -4.2, "MP2": -5.6, "CCSD(T)": -5.2}, {"member": "Os", "r²SCAN": -6.0, "LDA": -6.6, "PBE0": -6.0, "ωB97M-V": -5.9, "Hartree–Fock": -5.1, "MP2": -6.0, "CCSD(T)": -5.8}, {"member": "Ir", "r²SCAN": -6.3, "LDA": -6.9, "PBE0": -6.3, "ωB97M-V": -6.2, "Hartree–Fock": -5.5, "MP2": -6.4, "CCSD(T)": -6.2}, {"member": "Pt", "r²SCAN": -6.4, "LDA": -6.9, "PBE0": -6.4, "ωB97M-V": -6.3, "Hartree–Fock": -5.8, "MP2": -6.5, "CCSD(T)": -6.3}, {"member": "Au", "r²SCAN": -5.3, "LDA": -5.8, "PBE0": -5.3, "ωB97M-V": -5.2, "Hartree–Fock": -4.8, "MP2": -5.4, "CCSD(T)": -5.2}, {"member": "Hg", "r²SCAN": -3.7, "LDA": -4.2, "PBE0": -3.8, "ωB97M-V": -3.7, "Hartree–Fock": -3.3, "MP2": -3.7, "CCSD(T)": -3.6}, {"member": "Tl", "r²SCAN": -2.7, "LDA": -3.2, "PBE0": -2.7, "ωB97M-V": -2.6, "Hartree–Fock": -2.2, "MP2": -2.7, "CCSD(T)": -2.6}, {"member": "Pb", "r²SCAN": -1.7, "LDA": -2.3, "PBE0": -1.8, "ωB97M-V": -1.6, "Hartree–Fock": -1.2, "MP2": -1.7, "CCSD(T)": -1.6}, {"member": "Bi", "r²SCAN": -0.5, "LDA": -1.1, "PBE0": -0.6, "ωB97M-V": -0.5, "Hartree–Fock": 0.2, "MP2": -0.4, "CCSD(T)": -0.3}], "agreement": {"margin": 0.5, "all methods but Hartree–Fock": {"on_each_member's_sign": {"agree": 57, "disagree": 0, "too_close_to_tell": 12}, "on_each_pair's_order": {"agree": 2129, "disagree": 0, "too_close_to_tell": 217}}, "all methods": {"on_each_member's_sign": {"agree": 54, "disagree": 3, "too_close_to_tell": 12}, "on_each_pair's_order": {"agree": 2083, "disagree": 2, "too_close_to_tell": 261}}, "LDA against r²SCAN": {"on_each_member's_sign": {"agree": 57, "disagree": 0, "too_close_to_tell": 12}, "on_each_pair's_order": {"agree": 2150, "disagree": 0, "too_close_to_tell": 196}, "mean_difference": -0.62, "mean_absolute_difference_as_percent_of_the_mean_size": 18.7, "mean_absolute_difference_in_changes_between_members_as_percent_of_their_mean_size": 3.1}, "PBE0 against r²SCAN": {"on_each_member's_sign": {"agree": 61, "disagree": 0, "too_close_to_tell": 8}, "on_each_pair's_order": {"agree": 2162, "disagree": 0, "too_close_to_tell": 184}, "mean_difference": -0.0101, "mean_absolute_difference_as_percent_of_the_mean_size": 1.7, "mean_absolute_difference_in_changes_between_members_as_percent_of_their_mean_size": 1.9}, "ωB97M-V against r²SCAN": {"on_each_member's_sign": {"agree": 61, "disagree": 0, "too_close_to_tell": 8}, "on_each_pair's_order": {"agree": 2154, "disagree": 0, "too_close_to_tell": 192}, "mean_difference": 0.146, "mean_absolute_difference_as_percent_of_the_mean_size": 4.5, "mean_absolute_difference_in_changes_between_members_as_percent_of_their_mean_size": 3.2}, "MP2 against r²SCAN": {"on_each_member's_sign": {"agree": 60, "disagree": 0, "too_close_to_tell": 9}, "on_each_pair's_order": {"agree": 2154, "disagree": 0, "too_close_to_tell": 192}, "mean_difference": 0.0, "mean_absolute_difference_as_percent_of_the_mean_size": 4.7, "mean_absolute_difference_in_changes_between_members_as_percent_of_their_mean_size": 5.6}, "CCSD(T) against r²SCAN": {"on_each_member's_sign": {"agree": 61, "disagree": 0, "too_close_to_tell": 8}, "on_each_pair's_order": {"agree": 2152, "disagree": 0, "too_close_to_tell": 194}, "mean_difference": 0.191, "mean_absolute_difference_as_percent_of_the_mean_size": 6.0, "mean_absolute_difference_in_changes_between_members_as_percent_of_their_mean_size": 5.1}, "Hartree–Fock against r²SCAN": {"on_each_member's_sign": {"agree": 58, "disagree": 0, "too_close_to_tell": 11}, "on_each_pair's_order": {"agree": 2107, "disagree": 1, "too_close_to_tell": 238}, "mean_difference": 0.868, "mean_absolute_difference_as_percent_of_the_mean_size": 26.1, "mean_absolute_difference_in_changes_between_members_as_percent_of_their_mean_size": 10.2}}}, {"quantity": "the closest approach at 1000 eV, in Å", "methods_and_checks": [{"for": ["H", "He", "Li", "Be", "B", "C", "N", "O", "F", "Ne", "Na", "Mg", "Al", "Si", "P", "S", "Cl", "Ar", "K", "Ca", "Sc", "Ti", "V", "Cr", "Mn", "Fe", "Co", "Ni", "Cu", "Zn", "Ga", "Ge", "As", "Se", "Br", "Kr", "Rb", "Sr", "Zr", "Nb", "Mo", "Ru", "Rh", "Pd", "Ag", "Cd", "In", "Sn", "Sb", "Te", "I", "Xe", "Cs", "Ba", "La", "Lu", "Hf", "Ta", "W", "Re", "Os", "Ir", "Pt", "Au", "Hg", "Tl", "Pb", "Bi"], "about": "All-electron calculations in PySCF, spin-unrestricted, with scalar relativity (spin-free X2C), Gaussian nuclei, density fitting and no spin–orbit coupling. The basis is Dyall's uncontracted all-electron triple-zeta one, to which we added even-tempered diffuse functions, and d and f functions in its gaps. It has no counterpoise correction. Of the functionals, r²SCAN is the main one, and only ωB97M-V has a term for dispersion. At each distance r²SCAN searched the spins and the numbers of filled σ, π, δ and φ orbitals, in the like double-zeta basis, with real orbitals and the symmetry C2v. It moved one electron at a time, tried the neighbouring distances' configurations and orbitals, and tried opposite spins on the two atoms. The other methods ranked up to twelve of its configurations within 2 eV of its lowest, in that basis. Its own lowest few and each of theirs were then run in the triple-zeta basis, where each method gives its lowest. They all start from r²SCAN's orbitals, so they can miss a state that it puts higher or lacks, as where Hartree–Fock would part the two spins further, or slide into another of the same symmetry. No solution's stability was tested, so one may be a saddle point, and too high. For each free atom, up to eight within 2 eV were run in every method. A d-block atom was also run from every high-spin filling of its s and d orbitals, and of their hybrids. Under about 100 eV, Hartree–Fock then made a like search of its own for the pair, and gives the lower of its two results. MP2 and CCSD(T) weren't run on that search's states. The turning point of a head-on collision with that energy in the centre-of-mass frame, by interpolating each method's energies. MP2 and CCSD(T) freeze the inner shells of heavy pairs. Hartree–Fock has no correlation, so it's also tallied apart. Pairs of noble gases missed our check against 26 curves of 14 pairs, which were fitted to the scattering of fast beams between 1954 and 1974, and mostly come from one review (Leonas, Sov. Phys. Usp. 15, 266 (1973)). At the middles of those curves, from 0.4 to 78 eV, r²SCAN's closest approach is off by a mean 5.4% (the mark was 5%, the signed mean is +3.7% and the worst 13%), CCSD(T)'s by 5.4% and the ZBL formula's by 9.7%. In its changes between pairs, of a mean 0.61 Å, r²SCAN is off by 21% (the mark was a third), with the right sign in 219 of the 222 over 0.1 Å. Other pairs are unchecked."}, {"for": ["Tc"], "about": "All-electron calculations in PySCF, spin-unrestricted, with scalar relativity (spin-free X2C), Gaussian nuclei, density fitting and no spin–orbit coupling. The basis is Dyall's uncontracted all-electron triple-zeta one, to which we added even-tempered diffuse functions, and d and f functions in its gaps. It has no counterpoise correction. Of the functionals, r²SCAN is the main one, and only ωB97M-V has a term for dispersion. At each distance r²SCAN searched the spins and the numbers of filled σ, π, δ and φ orbitals, in the like double-zeta basis, with real orbitals and the symmetry C2v. It moved one electron at a time, tried the neighbouring distances' configurations and orbitals, and tried opposite spins on the two atoms. The other methods ranked up to twelve of its configurations within 2 eV of its lowest, in that basis. Its own lowest few and each of theirs were then run in the triple-zeta basis, where each method gives its lowest. They all start from r²SCAN's orbitals, so they can miss a state that it puts higher or lacks, as where Hartree–Fock would part the two spins further, or slide into another of the same symmetry. No solution's stability was tested, so one may be a saddle point, and too high. For each free atom, up to eight within 2 eV were run in every method. A d-block atom was also run from every high-spin filling of its s and d orbitals, and of their hybrids. Under about 100 eV, Hartree–Fock then made a like search of its own for the pair, and gives the lower of its two results. MP2 and CCSD(T) weren't run on that search's states. Since r²SCAN doesn't keep Tc's d⁵s², every method, with MP2 and CCSD(T), was also run under about 15 eV from the free atoms' Hartree–Fock orbitals, with Tc in that state and any spins opposed, and gives its lowest result. The turning point of a head-on collision with that energy in the centre-of-mass frame, by interpolating each method's energies. MP2 and CCSD(T) freeze the inner shells of heavy pairs. Hartree–Fock has no correlation, so it's also tallied apart. Pairs of noble gases missed our check against 26 curves of 14 pairs, which were fitted to the scattering of fast beams between 1954 and 1974, and mostly come from one review (Leonas, Sov. Phys. Usp. 15, 266 (1973)). At the middles of those curves, from 0.4 to 78 eV, r²SCAN's closest approach is off by a mean 5.4% (the mark was 5%, the signed mean is +3.7% and the worst 13%), CCSD(T)'s by 5.4% and the ZBL formula's by 9.7%. In its changes between pairs, of a mean 0.61 Å, r²SCAN is off by 21% (the mark was a third), with the right sign in 219 of the 222 over 0.1 Å. Other pairs are unchecked."}], "members": [{"member": "H", "r²SCAN": 0.173, "LDA": 0.173, "PBE0": 0.173, "ωB97M-V": 0.173, "Hartree–Fock": 0.173, "MP2": 0.173, "CCSD(T)": 0.173}, {"member": "He", "r²SCAN": 0.241, "LDA": 0.241, "PBE0": 0.241, "ωB97M-V": 0.241, "Hartree–Fock": 0.241, "MP2": 0.241, "CCSD(T)": 0.241}, {"member": "Li", "r²SCAN": 0.291, "LDA": 0.291, "PBE0": 0.291, "ωB97M-V": 0.291, "Hartree–Fock": 0.292, "MP2": 0.291, "CCSD(T)": 0.291}, {"member": "Be", "r²SCAN": 0.334, "LDA": 0.333, "PBE0": 0.334, "ωB97M-V": 0.334, "Hartree–Fock": 0.335, "MP2": 0.334, "CCSD(T)": 0.334}, {"member": "B", "r²SCAN": 0.365, "LDA": 0.364, "PBE0": 0.365, "ωB97M-V": 0.365, "Hartree–Fock": 0.365, "MP2": 0.365, "CCSD(T)": 0.365}, {"member": "C", "r²SCAN": 0.386, "LDA": 0.385, "PBE0": 0.386, "ωB97M-V": 0.386, "Hartree–Fock": 0.387, "MP2": 0.386, "CCSD(T)": 0.386}, {"member": "N", "r²SCAN": 0.404, "LDA": 0.403, "PBE0": 0.404, "ωB97M-V": 0.404, "Hartree–Fock": 0.405, "MP2": 0.404, "CCSD(T)": 0.404}, {"member": "O", "r²SCAN": 0.42, "LDA": 0.419, "PBE0": 0.42, "ωB97M-V": 0.42, "Hartree–Fock": 0.421, "MP2": 0.42, "CCSD(T)": 0.42}, {"member": "F", "r²SCAN": 0.435, "LDA": 0.434, "PBE0": 0.435, "ωB97M-V": 0.435, "Hartree–Fock": 0.436, "MP2": 0.435, "CCSD(T)": 0.435}, {"member": "Ne", "r²SCAN": 0.452, "LDA": 0.451, "PBE0": 0.451, "ωB97M-V": 0.452, "Hartree–Fock": 0.452, "MP2": 0.452, "CCSD(T)": 0.452}, {"member": "Na", "r²SCAN": 0.467, "LDA": 0.466, "PBE0": 0.467, "ωB97M-V": 0.467, "Hartree–Fock": 0.468, "MP2": 0.467, "CCSD(T)": 0.467}, {"member": "Mg", "r²SCAN": 0.482, "LDA": 0.481, "PBE0": 0.482, "ωB97M-V": 0.483, "Hartree–Fock": 0.483, "MP2": 0.483, "CCSD(T)": 0.483}, {"member": "Al", "r²SCAN": 0.496, "LDA": 0.495, "PBE0": 0.496, "ωB97M-V": 0.496, "Hartree–Fock": 0.497, "MP2": 0.496, "CCSD(T)": 0.497}, {"member": "Si", "r²SCAN": 0.508, "LDA": 0.506, "PBE0": 0.508, "ωB97M-V": 0.508, "Hartree–Fock": 0.509, "MP2": 0.509, "CCSD(T)": 0.509}, {"member": "P", "r²SCAN": 0.517, "LDA": 0.516, "PBE0": 0.517, "ωB97M-V": 0.517, "Hartree–Fock": 0.518, "MP2": 0.518, "CCSD(T)": 0.518}, {"member": "S", "r²SCAN": 0.524, "LDA": 0.523, "PBE0": 0.524, "ωB97M-V": 0.524, "Hartree–Fock": 0.525, "MP2": 0.525, "CCSD(T)": 0.525}, {"member": "Cl", "r²SCAN": 0.53, "LDA": 0.529, "PBE0": 0.53, "ωB97M-V": 0.531, "Hartree–Fock": 0.531, "MP2": 0.531, "CCSD(T)": 0.531}, {"member": "Ar", "r²SCAN": 0.537, "LDA": 0.536, "PBE0": 0.537, "ωB97M-V": 0.537, "Hartree–Fock": 0.538, "MP2": 0.537, "CCSD(T)": 0.537}, {"member": "K", "r²SCAN": 0.542, "LDA": 0.541, "PBE0": 0.542, "ωB97M-V": 0.542, "Hartree–Fock": 0.543, "MP2": 0.542, "CCSD(T)": 0.542}, {"member": "Ca", "r²SCAN": 0.545, "LDA": 0.544, "PBE0": 0.545, "ωB97M-V": 0.546, "Hartree–Fock": 0.547, "MP2": 0.546, "CCSD(T)": 0.546}, {"member": "Sc", "r²SCAN": 0.549, "LDA": 0.548, "PBE0": 0.549, "ωB97M-V": 0.55, "Hartree–Fock": 0.55, "MP2": 0.549, "CCSD(T)": 0.55}, {"member": "Ti", "r²SCAN": 0.553, "LDA": 0.552, "PBE0": 0.553, "ωB97M-V": 0.554, "Hartree–Fock": 0.554, "MP2": 0.553, "CCSD(T)": 0.554}, {"member": "V", "r²SCAN": 0.558, "LDA": 0.557, "PBE0": 0.558, "ωB97M-V": 0.559, "Hartree–Fock": 0.559, "MP2": 0.558, "CCSD(T)": 0.559}, {"member": "Cr", "r²SCAN": 0.564, "LDA": 0.562, "PBE0": 0.564, "ωB97M-V": 0.564, "Hartree–Fock": 0.565, "MP2": 0.564, "CCSD(T)": 0.564}, {"member": "Mn", "r²SCAN": 0.569, "LDA": 0.567, "PBE0": 0.569, "ωB97M-V": 0.569, "Hartree–Fock": 0.57, "MP2": 0.569, "CCSD(T)": 0.569}, {"member": "Fe", "r²SCAN": 0.573, "LDA": 0.571, "PBE0": 0.572, "ωB97M-V": 0.573, "Hartree–Fock": 0.574, "MP2": 0.572, "CCSD(T)": 0.573}, {"member": "Co", "r²SCAN": 0.577, "LDA": 0.576, "PBE0": 0.577, "ωB97M-V": 0.577, "Hartree–Fock": 0.578, "MP2": 0.577, "CCSD(T)": 0.577}, {"member": "Ni", "r²SCAN": 0.582, "LDA": 0.581, "PBE0": 0.582, "ωB97M-V": 0.582, "Hartree–Fock": 0.583, "MP2": 0.582, "CCSD(T)": 0.582}, {"member": "Cu", "r²SCAN": 0.588, "LDA": 0.587, "PBE0": 0.588, "ωB97M-V": 0.588, "Hartree–Fock": 0.588, "MP2": 0.589, "CCSD(T)": 0.589}, {"member": "Zn", "r²SCAN": 0.596, "LDA": 0.595, "PBE0": 0.596, "ωB97M-V": 0.596, "Hartree–Fock": 0.596, "MP2": 0.596, "CCSD(T)": 0.596}, {"member": "Ga", "r²SCAN": 0.603, "LDA": 0.602, "PBE0": 0.603, "ωB97M-V": 0.603, "Hartree–Fock": 0.603, "MP2": 0.604, "CCSD(T)": 0.603}, {"member": "Ge", "r²SCAN": 0.609, "LDA": 0.608, "PBE0": 0.609, "ωB97M-V": 0.609, "Hartree–Fock": 0.61, "MP2": 0.61, "CCSD(T)": 0.61}, {"member": "As", "r²SCAN": 0.613, "LDA": 0.612, "PBE0": 0.613, "ωB97M-V": 0.613, "Hartree–Fock": 0.614, "MP2": 0.613, "CCSD(T)": 0.613}, {"member": "Se", "r²SCAN": 0.616, "LDA": 0.615, "PBE0": 0.616, "ωB97M-V": 0.617, "Hartree–Fock": 0.617, "MP2": 0.616, "CCSD(T)": 0.616}, {"member": "Br", "r²SCAN": 0.62, "LDA": 0.619, "PBE0": 0.62, "ωB97M-V": 0.62, "Hartree–Fock": 0.621, "MP2": 0.619, "CCSD(T)": 0.619}, {"member": "Kr", "r²SCAN": 0.624, "LDA": 0.623, "PBE0": 0.624, "ωB97M-V": 0.624, "Hartree–Fock": 0.625, "MP2": 0.623, "CCSD(T)": 0.624}, {"member": "Rb", "r²SCAN": 0.627, "LDA": 0.626, "PBE0": 0.627, "ωB97M-V": 0.627, "Hartree–Fock": 0.628, "MP2": 0.627, "CCSD(T)": 0.627}, {"member": "Sr", "r²SCAN": 0.629, "LDA": 0.628, "PBE0": 0.629, "ωB97M-V": 0.629, "Hartree–Fock": 0.63, "MP2": 0.629, "CCSD(T)": 0.629}, {"member": "Zr", "r²SCAN": 0.634, "LDA": 0.632, "PBE0": 0.633, "ωB97M-V": 0.634, "Hartree–Fock": 0.634, "MP2": 0.634, "CCSD(T)": 0.634}, {"member": "Nb", "r²SCAN": 0.637, "LDA": 0.635, "PBE0": 0.636, "ωB97M-V": 0.637, "Hartree–Fock": 0.637, "MP2": 0.636, "CCSD(T)": 0.637}, {"member": "Mo", "r²SCAN": 0.64, "LDA": 0.639, "PBE0": 0.64, "ωB97M-V": 0.64, "Hartree–Fock": 0.641, "MP2": 0.64, "CCSD(T)": 0.64}, {"member": "Tc", "r²SCAN": 0.643, "LDA": 0.642, "PBE0": 0.643, "ωB97M-V": 0.643, "Hartree–Fock": 0.645, "MP2": 0.643, "CCSD(T)": 0.644}, {"member": "Ru", "r²SCAN": 0.647, "LDA": 0.646, "PBE0": 0.647, "ωB97M-V": 0.647, "Hartree–Fock": 0.648, "MP2": 0.647, "CCSD(T)": 0.647}, {"member": "Rh", "r²SCAN": 0.652, "LDA": 0.651, "PBE0": 0.652, "ωB97M-V": 0.652, "Hartree–Fock": 0.653, "MP2": 0.652, "CCSD(T)": 0.652}, {"member": "Pd", "r²SCAN": 0.658, "LDA": 0.656, "PBE0": 0.658, "ωB97M-V": 0.658, "Hartree–Fock": 0.659, "MP2": 0.658, "CCSD(T)": 0.658}, {"member": "Ag", "r²SCAN": 0.664, "LDA": 0.663, "PBE0": 0.664, "ωB97M-V": 0.664, "Hartree–Fock": 0.665, "MP2": 0.665, "CCSD(T)": 0.665}, {"member": "Cd", "r²SCAN": 0.671, "LDA": 0.669, "PBE0": 0.67, "ωB97M-V": 0.671, "Hartree–Fock": 0.672, "MP2": 0.671, "CCSD(T)": 0.671}, {"member": "In", "r²SCAN": 0.676, "LDA": 0.674, "PBE0": 0.676, "ωB97M-V": 0.676, "Hartree–Fock": 0.677, "MP2": 0.676, "CCSD(T)": 0.677}, {"member": "Sn", "r²SCAN": 0.681, "LDA": 0.679, "PBE0": 0.68, "ωB97M-V": 0.681, "Hartree–Fock": 0.682, "MP2": 0.681, "CCSD(T)": 0.682}, {"member": "Sb", "r²SCAN": 0.685, "LDA": 0.684, "PBE0": 0.685, "ωB97M-V": 0.686, "Hartree–Fock": 0.687, "MP2": 0.686, "CCSD(T)": 0.686}, {"member": "Te", "r²SCAN": 0.689, "LDA": 0.687, "PBE0": 0.689, "ωB97M-V": 0.689, "Hartree–Fock": 0.691, "MP2": 0.69, "CCSD(T)": 0.69}, {"member": "I", "r²SCAN": 0.693, "LDA": 0.691, "PBE0": 0.693, "ωB97M-V": 0.693, "Hartree–Fock": 0.695, "MP2": 0.694, "CCSD(T)": 0.694}, {"member": "Xe", "r²SCAN": 0.696, "LDA": 0.695, "PBE0": 0.696, "ωB97M-V": 0.697, "Hartree–Fock": 0.699}, {"member": "Cs", "r²SCAN": 0.698, "LDA": 0.696, "PBE0": 0.697, "ωB97M-V": 0.698, "Hartree–Fock": 0.7, "MP2": 0.699, "CCSD(T)": 0.699}, {"member": "Ba", "r²SCAN": 0.697, "LDA": 0.695, "PBE0": 0.697, "ωB97M-V": 0.697, "Hartree–Fock": 0.7, "MP2": 0.699, "CCSD(T)": 0.699}, {"member": "La", "r²SCAN": 0.695, "LDA": 0.693, "PBE0": 0.695, "ωB97M-V": 0.695, "Hartree–Fock": 0.698, "MP2": 0.697, "CCSD(T)": 0.697}, {"member": "Lu", "r²SCAN": 0.678, "LDA": 0.678, "PBE0": 0.678, "ωB97M-V": 0.679, "Hartree–Fock": 0.679, "MP2": 0.678, "CCSD(T)": 0.679}, {"member": "Hf", "r²SCAN": 0.68, "LDA": 0.679, "PBE0": 0.68, "ωB97M-V": 0.681, "Hartree–Fock": 0.681, "MP2": 0.68, "CCSD(T)": 0.681}, {"member": "Ta", "r²SCAN": 0.683, "LDA": 0.682, "PBE0": 0.683, "ωB97M-V": 0.683, "Hartree–Fock": 0.683, "MP2": 0.683, "CCSD(T)": 0.683}, {"member": "W", "r²SCAN": 0.686, "LDA": 0.685, "PBE0": 0.686, "ωB97M-V": 0.686, "Hartree–Fock": 0.686, "MP2": 0.686, "CCSD(T)": 0.686}, {"member": "Re", "r²SCAN": 0.689, "LDA": 0.688, "PBE0": 0.689, "ωB97M-V": 0.689, "Hartree–Fock": 0.69, "MP2": 0.689, "CCSD(T)": 0.689}, {"member": "Os", "r²SCAN": 0.692, "LDA": 0.691, "PBE0": 0.692, "ωB97M-V": 0.692, "Hartree–Fock": 0.693, "MP2": 0.692, "CCSD(T)": 0.692}, {"member": "Ir", "r²SCAN": 0.696, "LDA": 0.695, "PBE0": 0.696, "ωB97M-V": 0.696, "Hartree–Fock": 0.697, "MP2": 0.696, "CCSD(T)": 0.696}, {"member": "Pt", "r²SCAN": 0.701, "LDA": 0.7, "PBE0": 0.701, "ωB97M-V": 0.701, "Hartree–Fock": 0.702, "MP2": 0.701, "CCSD(T)": 0.701}, {"member": "Au", "r²SCAN": 0.707, "LDA": 0.705, "PBE0": 0.707, "ωB97M-V": 0.707, "Hartree–Fock": 0.708, "MP2": 0.707, "CCSD(T)": 0.707}, {"member": "Hg", "r²SCAN": 0.713, "LDA": 0.712, "PBE0": 0.713, "ωB97M-V": 0.713, "Hartree–Fock": 0.714, "MP2": 0.713, "CCSD(T)": 0.713}, {"member": "Tl", "r²SCAN": 0.718, "LDA": 0.716, "PBE0": 0.718, "ωB97M-V": 0.718, "Hartree–Fock": 0.719, "MP2": 0.718, "CCSD(T)": 0.718}, {"member": "Pb", "r²SCAN": 0.723, "LDA": 0.721, "PBE0": 0.722, "ωB97M-V": 0.723, "Hartree–Fock": 0.724, "MP2": 0.723, "CCSD(T)": 0.723}, {"member": "Bi", "r²SCAN": 0.727, "LDA": 0.726, "PBE0": 0.727, "ωB97M-V": 0.727, "Hartree–Fock": 0.729, "MP2": 0.728, "CCSD(T)": 0.728}], "agreement": {"margin": 0.005, "all methods but Hartree–Fock": {"on_each_member's_sign": {"agree": 69, "disagree": 0}, "on_each_pair's_order": {"agree": 2264, "disagree": 0, "too_close_to_tell": 82}}, "all methods": {"on_each_member's_sign": {"agree": 69, "disagree": 0}, "on_each_pair's_order": {"agree": 2263, "disagree": 0, "too_close_to_tell": 83}}, "LDA against r²SCAN": {"on_each_member's_sign": {"agree": 69, "disagree": 0}, "on_each_pair's_order": {"agree": 2266, "disagree": 0, "too_close_to_tell": 80}, "mean_difference": -0.0012, "mean_absolute_difference_as_percent_of_the_mean_size": 0.2, "mean_absolute_difference_in_changes_between_members_as_percent_of_their_mean_size": 0.4}, "PBE0 against r²SCAN": {"on_each_member's_sign": {"agree": 69, "disagree": 0}, "on_each_pair's_order": {"agree": 2271, "disagree": 0, "too_close_to_tell": 75}, "mean_difference": -0.000116, "mean_absolute_difference_as_percent_of_the_mean_size": 0.0, "mean_absolute_difference_in_changes_between_members_as_percent_of_their_mean_size": 0.2}, "ωB97M-V against r²SCAN": {"on_each_member's_sign": {"agree": 69, "disagree": 0}, "on_each_pair's_order": {"agree": 2270, "disagree": 0, "too_close_to_tell": 76}, "mean_difference": 0.000159, "mean_absolute_difference_as_percent_of_the_mean_size": 0.0, "mean_absolute_difference_in_changes_between_members_as_percent_of_their_mean_size": 0.2}, "MP2 against r²SCAN": {"on_each_member's_sign": {"agree": 68, "disagree": 0}, "on_each_pair's_order": {"agree": 2210, "disagree": 0, "too_close_to_tell": 68}, "mean_difference": 0.000221, "mean_absolute_difference_as_percent_of_the_mean_size": 0.1, "mean_absolute_difference_in_changes_between_members_as_percent_of_their_mean_size": 0.4}, "CCSD(T) against r²SCAN": {"on_each_member's_sign": {"agree": 68, "disagree": 0}, "on_each_pair's_order": {"agree": 2208, "disagree": 0, "too_close_to_tell": 70}, "mean_difference": 0.000382, "mean_absolute_difference_as_percent_of_the_mean_size": 0.1, "mean_absolute_difference_in_changes_between_members_as_percent_of_their_mean_size": 0.4}, "Hartree–Fock against r²SCAN": {"on_each_member's_sign": {"agree": 69, "disagree": 0}, "on_each_pair's_order": {"agree": 2269, "disagree": 0, "too_close_to_tell": 77}, "mean_difference": 0.00103, "mean_absolute_difference_as_percent_of_the_mean_size": 0.2, "mean_absolute_difference_in_changes_between_members_as_percent_of_their_mean_size": 0.5}}}]}